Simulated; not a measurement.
{"subject": "Diffusion of one Mo adatom on Mo(110) with Ga in a quarter of its top layer", "series": ["Adatoms on Mo(110) with Ga in a quarter of its top layer, in which the adatom changes", "Mo adatoms on Mo(110), with a solute in a quarter of its top layer, in which the solute changes"], "substrate": "The cell has Ga₄Mo₆₀ and one adatom, in 10.89 × 10.89 Å at 109°, and is 22.2 Å high. It was cut from the bcc crystal (a = 3.143 Å in r²SCAN+rVV10), with close-packed rows along x, and its lowest 32 atoms are held. The added element's arrangement is a chosen model, p(2×2), and wasn't compared with others, such as mixed, clustered or misfitted ones. The clean slab was relaxed in each semilocal method, also from one random shake, which found nothing lower by over 0.02 eV. No other reconstruction was tried, whatever the real face does.", "method": {"r²SCAN+rVV10": "Plane-wave PAW in the DFT code, with a cutoff of 450 eV (the middle of a smooth one), 3 × 3 k-points centred on Γ, Gaussian smearing of 0.15 eV extrapolated to zero, and a dipole correction. Spin is collinear, with a free moment. Each site and saddle is converged to 0.03 eV/Å on DFT's own forces, and each saddle's DFT curvature along its path is negative or nearly zero, unless a doubt says otherwise. Forces had an SCF tolerance of 1e-6 eV an atom, which is looser than the default. Each energy had the default, and the program's search for lower electronic states.", "PBEsol": "Converged in the same way at its own lattice constant (-0.4%), with a cutoff of 420 eV. Its points began at r²SCAN+rVV10's, and it had no search of its own for other sites or paths.", "RPBE": "Converged in the same way at its own lattice constant (+1.0%), with a cutoff of 420 eV. Its points began at r²SCAN+rVV10's, and it had no search of its own for other sites or paths.", "search": "The learned potential PET-MAD-S v1.6.0 and then PET-OMAD-S v1.0.0, corrected to this case's 30 r²SCAN+rVV10 points, proposed the structures. From 14 unlike places it found 2 sites and traced 4 paths between sites, and 5 exchanges with one surface atom, of which DFT followed the lowest if it came within about 0.6 eV of the hops. Every energy here is DFT's, but which sites a saddle joins, and the stability of each point in other directions, rest on that corrected potential.", "left_out": "The energies have no zero-point or thermal part, and no spin–orbit coupling. The cell is neutral, and the surface has no defects but those named."}, "known_errors": ["No measurement on a strained, capped, alloyed or partly covered metal was compared. Against 87 measured barriers on flat faces, mostly of metals, r²SCAN+rVV10's median error is 26% (0.08 eV), more often too high than too low, which misses our mark of 20%. Between cases that share an adatom or a substrate and differ by over 0.1 eV, it has the right order in 169 of 186 pairs, with a mean error of 47% of the mean difference. The measurements have errors too, and those of different laboratories sometimes differ severalfold. On the 67 that all three have, the median errors are 25% in r²SCAN+rVV10, 26% in PBEsol and 19% in RPBE.", "Against 26 measured adsorption energies of metal atoms, nearly all on metals, r²SCAN+rVV10's median error is 26% (0.53 eV; always guessing the measured median gives 15%), and it binds too strongly in 21. That misses our mark of 10%.", "A harder search from other starts, begun on another potential, was made for 24 random cases of this sort. It changed none of 31 barriers by over 0.03 eV, and 2 more had a value in only one of the searches. Rearranged structures are only met by chance, and it met one over 0.1 eV below the usual search's lowest in 1 of those cases. In one its lowest site was 1.6 eV (20%) higher.", "In 15 random cases on flat metals, two more layers with a finer k-mesh and more vacuum changed barriers by a mean of 0.01 eV (2% of their mean size) and at most 0.03 eV, and adsorption energies by a mean of 0.04 eV (1% or less of their mean size) and at most 0.14 eV. In 1 case the larger cell gave no barrier. In one more the two cells' lowest sites were unlike structures, 2.8 eV apart.", "In 11 random cases on flat metals, a wider cell changed barriers by a mean of 0.01 eV (3% of their mean size) and at most 0.07 eV, and adsorption energies by a mean of 0.04 eV (1% of their mean size) and at most 0.11 eV. In one more the two cells' lowest sites were unlike structures, 1.1 eV apart."], "meanings": "An adsorption energy is from the clean slab and the free atom, and is negative where the atom binds. A barrier for hopping is the highest saddle on the lowest route that was found from the adatom's lowest site to a copy of it, less that site's energy. A structure counts as rearranged, and not as a site, if an atom of the slab has left its place, or if the adatom lies over 2 Å below where it would touch the slab from above (by covalent radii). In an exchange the adatom takes a surface atom's place, and that atom becomes the adatom. Its barrier also counts from the lowest site.", "energies_eV": {"barrier for hopping, in the easiest direction": {"r²SCAN+rVV10": 1.252, "PBEsol": 1.298, "RPBE": 1.252}, "barrier for exchange with a surface atom": {"r²SCAN+rVV10": 1.139, "PBEsol": 1.036, "RPBE": 1.06}, "adsorption energy": {"r²SCAN+rVV10": -4.425, "PBEsol": -5.553, "RPBE": -4.326}, "energy after an exchange, from the adatom's lowest site": {"r²SCAN+rVV10": -0.983}}, "agreement_between_methods": ["The barrier for hopping spans 0.046 eV among these 3 methods, or 4% of their mean size.", "The adsorption energy spans 1.227 eV among these 3 methods, or 26% of their mean size.", "Of the easiest hop and exchange, exchange is lower in r²SCAN+rVV10, PBEsol and RPBE.", "They agree on the sign of each energy that more than one of them gives."], "rates_per_second": {"about": "At 25, 100, 250 and 400 °C, for crossing one copy of that saddle from the site that its barrier counts from, by transition-state theory with no tunnelling or recrossing. Every method takes r²SCAN+rVV10's prefactors, which treat the adatom alone, on a held slab, as a quantum harmonic oscillator. The prefactors haven't been checked against measurements, and an error of 0.1 eV in a barrier changes a rate 49-fold at 25 °C and 5.6-fold at 400 °C.", "hopping, in the easiest direction": {"prefactor": "2.9e12, 2.9e12, 2.8e12, 2.8e12 (from vibrations of 2.3, 3.6 and 7.0 THz at the site, and 3.8 and 5.3 THz across the saddle)", "r²SCAN+rVV10": "2.0e-9, 3.5e-5, 2.5e0, 1.2e3", "PBEsol": "3.3e-10, 8.5e-6, 8.9e-1, 5.4e2", "RPBE": "2.0e-9, 3.5e-5, 2.5e0, 1.2e3", "fastest_over_slowest": "6, 4.2, 2.8, 2.2"}, "exchange with a surface atom": {"prefactor": "2.9e12, 2.9e12, 2.8e12, 2.8e12 (assumed to be that for hopping in the easiest direction, so these rates may be tenfold off or more)", "r²SCAN+rVV10": "1.6e-7, 1.2e-3, 3.0e1, 8.4e3", "PBEsol": "8.9e-6, 2.9e-2, 3.0e2, 5.0e4", "RPBE": "3.5e-6, 1.4e-2, 1.7e2, 3.3e4", "fastest_over_slowest": "55, 25, 9.8, 5.9"}}, "routes_in_r²SCAN+rVV10": {"barrier for hopping, in the easiest direction": "Routes of this height span the whole plane. On the corrected potential one of them has 2 moves, of 2.5 and 3.0 Å, and advances by (5.5, 0.0) Å.", "barrier for exchange with a surface atom": "On the corrected potential the Ga atom that is pushed out ends 3.3 Å from where the adatom was."}, "sites_and_saddles_in_r²SCAN+rVV10": {"lowest site": {"place": "0.2 Å from a long bridge (the lattice's own site)", "nearest_neighbours_A": "2 Mo at 2.38, 1 Mo at 2.69", "height_over_the_clean_slab's_outermost_atom_A": 1.55, "most_displaced_atom_of_the_slab": "Ga, by 0.12 Å", "adatom's_Bader_charge_e": -0.08, "adatom's_Hirshfeld_moment_muB": 0.0, "change_in_the_work_function_eV": -0.41, "atoms_around_the_adatom_A": "Mo 0.00 0.00 0.00; Mo 1.09 1.18 -1.76; Mo -0.75 -1.42 -1.76; Mo -1.68 1.19 -1.73; Ga 1.99 -1.41 -1.43; Mo 0.22 -0.16 -3.90; Ga -3.48 -1.45 -1.56; Ga 0.21 3.76 -1.56"}, "saddle of the hop": {"energy_over_the_lowest_site_eV": 1.252, "place": "a short bridge", "nearest_neighbours_A": "1 Mo at 2.21", "height_over_the_clean_slab's_outermost_atom_A": 1.63, "most_displaced_atom_of_the_slab": "Ga, by 0.30 Å", "adatom's_Bader_charge_e": 0.02, "adatom's_Hirshfeld_moment_muB": 1.34, "cell's_moment_muB": 1.24, "change_in_the_work_function_eV": -0.41, "adatom's_rough_share_of_the_motion_along_the_path": 0.87, "atoms_around_the_adatom_A": "Mo 0.00 0.00 0.00; Mo -1.28 0.10 -1.80; Ga 1.72 0.17 -1.78; Mo -0.35 -2.44 -1.83; Mo 0.54 2.62 -1.79; Mo 2.36 -2.44 -1.84; Mo -2.18 2.70 -1.86; Mo 0.54 -1.16 -3.98"}, "saddle of the exchange": {"energy_over_the_lowest_site_eV": 1.139, "nearest_neighbours_A": "1 Mo at 2.43, 2 Mo at 2.47, 1 Ga at 2.50", "height_over_the_clean_slab's_outermost_atom_A": 0.87, "most_displaced_atom_of_the_slab": "Ga, by 1.54 Å, with its neighbours 1 Mo at 2.50, 1 Mo at 2.51, 2 Mo at 2.61 Å", "adatom's_Bader_charge_e": -0.1, "adatom's_Hirshfeld_moment_muB": 0.4, "cell's_moment_muB": 0.63, "change_in_the_work_function_eV": -0.05, "adatom's_rough_share_of_the_motion_along_the_path": 0.46, "atoms_around_the_adatom_A": "Mo 0.00 0.00 0.00; Mo -1.24 -1.76 -1.13; Mo 1.65 -1.48 -1.10; Mo -1.95 1.06 -1.10; Ga 1.44 2.04 0.09; Mo -0.15 -0.22 -3.15; Mo 3.51 0.99 -1.10; Mo -0.24 3.64 -1.09; Mo -1.02 2.33 -3.23; Mo 2.53 -0.19 -3.23"}, "end of the exchange": {"energy_over_the_lowest_site_eV": -0.983, "nearest_neighbours_A": "1 Ga at 2.53, 1 Mo at 2.62, 1 Mo at 2.67, 2 Mo at 2.68, 2 Mo at 2.72, 2 Mo at 3.07", "height_over_the_clean_slab's_outermost_atom_A": -0.22, "most_displaced_atom_of_the_slab": "Ga, by 2.33 Å, with its neighbours 1 Mo at 2.53, 1 Mo at 2.55, 2 Mo at 2.86 Å", "place": "in the place of the atom that it pushed out", "adatom's_Bader_charge_e": -0.07, "adatom's_Hirshfeld_moment_muB": 0.0, "change_in_the_work_function_eV": 0.03, "atoms_around_the_adatom_A": "Mo 0.00 0.00 0.00; Ga 0.96 1.36 1.90; Mo -0.88 -1.24 -2.13; Mo 0.94 1.33 -2.12; Mo 0.92 -2.52 -0.01; Mo -2.68 0.03 -0.01; Mo 2.72 0.06 0.05; Mo -0.85 2.58 0.05; Mo -1.77 1.31 -2.14; Mo 1.83 -1.23 -2.14; Mo -1.82 -2.57 -0.04; Mo 1.93 2.73 -0.03"}, "other site 1": {"energy_over_the_lowest_site_eV": 0.226, "place": "a long bridge (the lattice's own site)", "nearest_neighbours_A": "1 Mo at 2.37, 1 Ga at 2.51, 1 Mo at 2.56, 1 Mo at 2.57", "height_over_the_clean_slab's_outermost_atom_A": 1.35, "most_displaced_atom_of_the_slab": "Ga, by 0.35 Å", "adatom's_Bader_charge_e": -0.1, "adatom's_Hirshfeld_moment_muB": 0.0, "change_in_the_work_function_eV": -0.33, "atoms_around_the_adatom_A": "Mo 0.00 0.00 0.00; Mo -1.01 -1.43 -1.61; Ga 1.18 1.67 -1.45; Mo 1.78 -1.07 -1.50; Mo -1.61 1.33 -1.50; Mo 0.08 0.11 -3.71; Mo 0.08 -3.82 -1.57; Mo -3.63 -1.19 -1.57"}}, "clean_surface": {"work_function_eV": {"r²SCAN+rVV10": 4.58, "PBEsol": 4.58, "RPBE": 4.31}, "top_layer's_d_band_centre_from_the_Fermi_level_eV": {"r²SCAN+rVV10": {"Mo": -0.1}}}, "free_atom": {"moment_muB": {"r²SCAN+rVV10": 6.0, "PBEsol": 6.0, "RPBE": 6.0}}, "run_times": ["r²SCAN+rVV10 relaxation of a bulk metal in the DFT code (1 atoms): 9 s on 8 vCPUs (AMD EPYC).", "r²SCAN+rVV10 relaxation of a clean slab (64 atoms): 372 s on 16 vCPUs (AMD EPYC).", "search for sites and paths on the learned potential PET-MAD-S v1.6.0 (65 atoms): 418 s on 8 vCPUs (AMD EPYC).", "r²SCAN+rVV10 single points that steer the search in the DFT code, 5 runs (65 atoms): 250 to 627 s each on 16 vCPUs (AMD EPYC, Intel Xeon).", "search for sites and paths on the learned potential PET-OMAD-S v1.0.0, corrected to the DFT points so far, 3 runs (65 atoms): 187 to 456 s each on 8 vCPUs (AMD EPYC, Intel Xeon).", "r²SCAN+rVV10 points that settle a minimum, and its search for lower states, in the DFT code, 3 runs (65 atoms): 678 to 987 s each on 16 vCPUs (AMD EPYC, Intel Xeon).", "r²SCAN+rVV10 points that settle a saddle, and its search for lower states, in the DFT code, 2 runs (65 atoms): 868 to 2,350 s each on 16 vCPUs (AMD EPYC, Intel Xeon).", "r²SCAN+rVV10 single point of a clean slab, with the search for lower states, in the DFT code (64 atoms): 580 s on 16 vCPUs (Intel Xeon).", "r²SCAN+rVV10 states of a free atom in the DFT code (1 atoms): 25 s on 8 vCPUs (AMD EPYC).", "r²SCAN+rVV10 single points for the adatom's vibrations in the DFT code, 2 runs (65 atoms): 151 to 561 s each on 16 vCPUs (AMD EPYC).", "PBEsol relaxation of a bulk metal in the DFT code (1 atoms): 7 s on 8 vCPUs (AMD EPYC).", "PBEsol relaxation of a clean slab, 2 runs (64 atoms): 37 to 193 s each on 16 vCPUs (AMD EPYC).", "PBEsol single point of a clean slab, with the search for lower states, in the DFT code (64 atoms): 189 s on 16 vCPUs (AMD EPYC).", "PBEsol states of a free atom in the DFT code (1 atoms): 10 s on 8 vCPUs (AMD EPYC).", "PBEsol points that settle a minimum, and its search for lower states, in the DFT code, 2 runs (65 atoms): 206 to 220 s each on 16 vCPUs (AMD EPYC).", "PBEsol points that settle a saddle, and its search for lower states, in the DFT code, 2 runs (65 atoms): 405 to 561 s each on 16 vCPUs (AMD EPYC, Intel Xeon).", "RPBE relaxation of a bulk metal in the DFT code (1 atoms): 7 s on 8 vCPUs (AMD EPYC).", "RPBE relaxation of a clean slab, 2 runs (64 atoms): 32 to 281 s each on 16 vCPUs (Intel Xeon).", "RPBE single point of a clean slab, with the search for lower states, in the DFT code (64 atoms): 425 s on 16 vCPUs (Intel Xeon).", "RPBE states of a free atom in the DFT code (1 atoms): 9 s on 8 vCPUs (AMD EPYC).", "RPBE points that settle a minimum, and its search for lower states, in the DFT code, 2 runs (65 atoms): 264 to 332 s each on 16 vCPUs (AMD EPYC, Intel Xeon).", "RPBE points that settle a saddle, and its search for lower states, in the DFT code, 2 runs (65 atoms): 674 to 700 s each on 16 vCPUs (AMD EPYC, Intel Xeon)."]}